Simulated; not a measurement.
{"layers_of": "NO", "formula": "NO", "series": "Only the coverage changes.", "face": "C49-TiSi₂(021)", "about": "Part of a network of reactions for the thermal atomic layer deposition of TiSi2 on itself. The slab was cut from the crystal at rev-vdW-DF2's lattice (a = 3.537, b = 13.585, c = 3.572 Å), and is 8.6 Å thick, with its lowest 56% of atoms held and Si outermost. In rev-vdW-DF2 it had the lowest surface energy, by only 0.1%, of 34 endings of 9 low-index faces that aren't polar, each in its smallest cell, at chemical potentials midway between those of the film's equilibria with its two neighbouring solids. In rev-vdW-DF2's tests of this slab with Cl, CO and an adatom, a finer k-mesh than the energies' moved an energy of adsorption by up to 0.010 eV (0.7%), a wider cell (where the site was the same) by 0.01 eV (0.8%), and more held layers by 0.04 eV (3.3%), where the percentages are of those energies' mean size. By rev-vdW-DF2's static energies this ending would take up more Si even at the film's Si-poor limit, so a lone fragment here binds to a face that would probably be partly covered. The solid TiSi2 of a cycle's reactions is the usual form, against which this one's static energy is -0.015 eV an atom in rev-vdW-DF2. The film is taken to be this form of the crystal, though it may grow in another, or be amorphous.", "method": "Plane-wave PAW DFT in our DFT code. rev-vdW-DF2 made the structures and vibrations, from starts that learned potentials proposed, and r²SCAN+rVV10, optB88-vdW and RPBE are single points on those structures. optB88-vdW is close kin to rev-vdW-DF2, so their agreement shows little. RPBE has no dispersion, so it binds large fragments too weakly, to the slab and to each other. A star marks what is adsorbed. Energies are electronic, with no zero-point energy unless they say so. PET-MAD ran with D3 dispersion. The slab is Ti30Si60, with its lowest 50 atoms held, in a cell of 1.36 nm² by 25 Å, with a dipole correction. Its k-mesh is 2×2 shifted for structures and 3×3 for energies, which are extrapolated from a Gaussian smearing of 0.2 eV. Each energy had a search for lower electronic states. rev-vdW-DF2's also tested for a magnet, and the other methods have spin only where it found one. Each layer is the lowest that was found with every copy whole and touching the slab, and with no atom of the slab over about 1.8 Å from its site. It has to repeat with the cell, so an order that doesn't fit is missed. Copies may not come within bonding distance, of about 1.25 single bonds, except by metal, Si or B atoms, or as bare P. Nothing here tests a layer against breaking up, or against a compound of the film.", "known_errors": ["Against 9 binding energies of H, O and small molecules on Ru, Rh and Ir, derived from measurements, the mean absolute error was 0.33 eV (29% of the mean size) in rev-vdW-DF2, 0.49 (43%) in r²SCAN+rVV10, 0.33 (29%) in optB88-vdW and 0.29 (25%) in RPBE. In rev-vdW-DF2, all of them were too strong. RPBE's error is mostly that of NH₃ and two alkanes, which it binds too weakly or not at all. In rev-vdW-DF2, 7 differences between them of over 0.2 eV (0.61 on average) were 25% off, and 100% had the right sign. So rev-vdW-DF2 missed our pass mark (0.2 eV and 25%, with differences under 50% off and 85% right in sign). Trends between faces are barely tested. No measured case had a halogen, a precursor or a large ligand, or was on Mo or a compound.", "Against the 7 densest layers seen in vacuum on Ru and Rh, the mean absolute error was 0.10 of a layer (17% of the mean size) in rev-vdW-DF2, 0.14 (23%) in r²SCAN+rVV10, 0.10 (17%) in optB88-vdW and 0.08 (14%) in RPBE. Ours end where one more molecule binds by under 30 kT, partly at assumed temperatures, and Cl's and Br's were 56% and 31% too dense in rev-vdW-DF2, though slow sticking may limit the measured ones. Against 2 measured falls of binding with coverage on Ru, the mean absolute error was 0.18 eV (41% of the mean size) in rev-vdW-DF2, 0.15 (34%) in r²SCAN+rVV10, 0.18 (40%) in optB88-vdW and 0.07 (16%) in RPBE. So rev-vdW-DF2 met our pass mark (20% in the layers, and 0.2 eV and 50% in the falls). No measured case was of a large ligand, or on Mo or a compound.", "For 42 random fragments and faces, a search twice as long from another seed differed by 0.010 eV a copy on average over 216 counts (4% of their mean change with coverage), and 0.24 at worst, where no atom of the slab had moved by over 0.8 Å. Where one had, it was 0.037 eV a copy on average over 69 counts (11% of their mean change with coverage), and 0.23 at worst.", "In 54 random cases with no spin in the narrower cells, VASP's r²SCAN+rVV10 gave the changes in a copy's mean energy with coverage within 0.011 eV of this program's on average (2.4% of their mean size), and 0.05 eV at worst."], "search": "At each count the learned potential PET-MAD began 96 to 128 relaxations, of ordered and random arrangements and of changes to the lowest. Another learned potential also ranked the lowest, with short anneals. DFT relaxed up to 7 of each count, and a lower one may exist.", "reaction": "NO(g) → NO*", "how_to_read": "A further copy's energy is the mean for those added since the row before. Structures have z from the clean slab's highest atom. Only the last listed copy vibrates, with everything else still, and it needn't be a typical one.", "clean_face_in_rev-vdW-DF2": {"sides_Å": [[11.71, 0.0], [-1.65, 11.59]], "repeats_of_its_smallest_cell": 5, "work_function_eV": 4.95, "highest_atoms_Å": "Si 8.72 1.95 -2.32; Si 6.04 4.27 -2.32; Si 9.74 11.22 -2.32; Si 0.70 8.90 -2.32; Si 3.37 6.58 -2.32; Si 4.95 11.10 -1.83; Si 3.93 1.83 -1.83; Si 7.62 8.78 -1.83; Si 10.29 6.46 -1.83; Si 1.26 4.14 -1.83; Ti 3.24 9.13 -1.30; Ti 0.57 11.44 -1.30; Ti 5.91 6.81 -1.30; Ti 8.58 4.49 -1.31; Ti 11.25 2.17 -1.31; Ti 6.46 2.05 -1.03; Ti 3.79 4.37 -1.03; Ti 7.48 11.32 -1.03; Ti 10.16 9.00 -1.03; Ti 1.12 6.68 -1.03; Si 4.80 0.13 -0.28; Si 2.12 2.45 -0.28; Si 5.81 9.41 -0.28; Si 8.49 7.08 -0.28; Si -0.55 4.76 -0.28; Si 0.87 9.10 0.00; Si 9.91 11.42 0.00; Si 3.55 6.78 0.00; Si 6.22 4.46 0.00; Si 8.89 2.14 0.00"}, "layers": [{"copies": 1, "per_nm²": 0.7, "each_further_copy_eV": {"rev-vdW-DF2": -2.73, "r²SCAN+rVV10": -2.7, "optB88-vdW": -2.81, "RPBE": -1.73, "range": "1.08 eV, 43% of their mean size (0.11 eV without RPBE)", "signs": "agree"}, "in_rev-vdW-DF2": {"copies_by_their_bonds": {"N to 1 Si and 2 Ti; O to 1 Si and 1 Ti": 1}, "bonds_to_the_slab_Å": {"N–Si": "1.81", "N–Ti": "2.11 to 2.20", "O–Si": "1.77", "O–Ti": "2.19"}, "mean_bader_charge_e": -2.1, "work_function_eV": 4.86, "largest_move_of_a_slab_atom_Å": 0.99, "the_last_copy's_wavenumbers_cm-1": "243 281 332 504 618 648", "structure_Å": "N 10.31 3.94 -0.09; O 10.19 2.67 0.70"}}, {"copies": 5, "per_nm²": 3.7, "mean_of_all_copies_eV": {"rev-vdW-DF2": -2.65, "r²SCAN+rVV10": -2.62, "optB88-vdW": -2.73, "RPBE": -1.67}, "in_rev-vdW-DF2": {"copies_by_their_bonds": {"N to 1 Si and 2 Ti; O to 1 Si and 1 Ti": 3, "N to 1 Si and 2 Ti; O to 1 Si": 1, "N to 2 Si and 1 Ti; O to 1 Si": 1}, "bonds_to_the_slab_Å": {"N–Si": "1.74 to 1.86", "N–Ti": "2.08 to 2.38", "O–Si": "1.70 to 1.79", "O–Ti": "2.17 to 2.25"}, "to_the_nearest_other_copy_Å": "2.70 to 2.90", "mean_bader_charge_e": -2.17, "work_function_eV": 4.87, "largest_move_of_a_slab_atom_Å": 0.78, "the_last_copy_is_bonded": "N to 2 Si and 1 Ti; O to 1 Si", "the_last_copy's_wavenumbers_cm-1": "200 298 371 490 612 627", "structure_Å": "N 7.53 6.34 0.00; O 7.61 5.03 0.69; N 2.21 10.53 -0.08; O 1.40 9.96 1.04; N 1.10 1.49 -0.13; O 1.04 0.24 0.69; N 10.16 3.87 -0.08; O 10.14 2.66 0.78; N -1.29 9.22 0.75; O -2.26 8.16 1.39"}}, {"copies": 10, "per_nm²": 7.4, "mean_of_all_copies_eV": {"rev-vdW-DF2": -2.4, "r²SCAN+rVV10": -2.4, "optB88-vdW": -2.41, "RPBE": -1.61}, "in_rev-vdW-DF2": {"copies_by_their_bonds": {"N to 2 Si and 2 Ti; O to 1 Si": 2, "N to 1 Si and 1 Ti; O to 1 Si": 2, "N to 1 Ti": 1, "N to 3 Si and 1 Ti; O to 1 Si": 1, "N to 2 Si and 1 Ti; O to 1 Si": 1, "N to 2 Si and 1 Ti; O to 1 Ti": 1, "N to 1 Si and 2 Ti; O to 1 Si": 1, "N to 1 Si and 1 Ti": 1}, "bonds_to_the_slab_Å": {"N–Si": "1.77 to 2.37", "N–Ti": "1.81 to 2.29", "O–Si": "1.66 to 1.74", "O–Ti": "1.92"}, "to_the_nearest_other_copy_Å": "2.64 to 3.49", "mean_bader_charge_e": -1.68, "work_function_eV": 5.84, "largest_move_of_a_slab_atom_Å": 1.34, "the_last_copy_is_bonded": "N to 1 Si and 1 Ti", "the_last_copy's_wavenumbers_cm-1": "62 132 369 397 440 1575", "structure_Å": "N 7.70 3.55 0.08; O 8.44 2.96 1.20; N 3.40 4.22 0.98; O 3.20 4.13 2.14; N 3.25 0.70 0.44; O 3.19 -0.18 1.67; N 5.62 7.80 0.45; O 4.82 7.36 1.59; N 8.23 12.11 0.90; O 7.29 11.06 1.10; N 2.53 7.92 0.17; O 1.98 8.55 1.45; N 9.43 8.18 0.54; O 8.70 7.25 1.25; N 0.31 6.03 0.56; O -0.53 5.22 1.28; N -0.10 10.10 0.08; O -1.04 10.80 1.06; N 6.23 1.29 0.72; O 6.21 1.02 1.88"}}, {"copies": 12, "per_nm²": 8.8, "mean_of_all_copies_eV": {"rev-vdW-DF2": -2.3, "r²SCAN+rVV10": -2.3, "optB88-vdW": -2.32, "RPBE": -1.46}, "in_rev-vdW-DF2": {"copies_by_their_bonds": {"N to 2 Si and 2 Ti; O to 1 Si": 2, "N to 1 Si and 1 Ti; O to 1 Si": 1, "N to 2 Si and 1 Ti; O to 1 Si": 1, "N to 2 Si": 1, "N to 1 Si and 2 Ti; O to 1 Si": 1, "N to 1 Si and 1 Ti; O to 1 Si and 1 Ti": 1, "N to 1 Si and 2 Ti; O to 1 Ti": 1, "N to 3 Si and 1 Ti; O to 1 Si": 1, "N to 1 Si and 2 Ti; O to 1 Si and 1 Ti": 1, "N to 1 Ti": 1, "N to 1 Si and 1 Ti": 1}, "bonds_to_the_slab_Å": {"N–Si": "1.68 to 2.37", "N–Ti": "1.82 to 2.38", "O–Si": "1.65 to 1.76", "O–Ti": "1.97 to 2.27"}, "to_the_nearest_other_copy_Å": "2.41 to 2.90", "mean_bader_charge_e": -1.73, "work_function_eV": 6.07, "largest_move_of_a_slab_atom_Å": 1.19, "the_last_copy_is_bonded": "N to 1 Si and 1 Ti", "the_last_copy's_wavenumbers_cm-1": "132 197 331 380 407 1426", "structure_Å": "N 9.44 8.12 0.57; O 8.72 7.20 1.29; N 2.48 7.58 0.30; O 1.92 8.22 1.57; N 8.14 3.88 0.55; O 7.40 4.43 1.63; N 10.67 1.09 0.25; O 10.16 1.89 1.53; N 4.74 5.67 1.90; O 4.51 5.54 3.11; N -0.06 9.94 0.16; O -0.94 10.65 1.21; N 4.59 9.13 0.37; O 5.20 7.79 0.61; N 5.25 3.48 0.25; O 5.47 2.27 0.91; N 3.45 0.37 0.57; O 3.42 -0.54 1.71; N 7.95 1.10 0.07; O 8.05 -0.19 0.80; N 2.59 4.58 0.88; O 2.20 4.58 2.00; N 0.20 5.90 0.68; O 0.17 5.87 1.90"}}], "denser_layers": "With 13 copies PET-MAD's relaxations left no such layer: a copy broke up (21 starts); two copies came within bonding distance (11 starts). DFT didn't try that count. So the last row is where the search ended, and a real layer may saturate before or after it.", "lower_structures": ["In rev-vdW-DF2, with 1 in the cell, a start in which a copy broke up ended 2.27 eV a cell lower, so that layer is at best metastable.", "In rev-vdW-DF2, with 5 in the cell, a start in which a copy broke up ended 8.08 eV a cell lower, so that layer is at best metastable.", "In rev-vdW-DF2, with 10 in the cell, a start in which a copy broke up ended 5.78 eV a cell lower, so that layer is at best metastable.", "In rev-vdW-DF2, with 12 in the cell, a start in which a copy broke up ended 20.68 eV a cell lower, so that layer is at best metastable."], "doubts": ["Some of these results are doubtful; see the notes after them."], "notes_on_the_results": {"doubts": ["The layer of 7 has no energy. In DFT a copy broke up.", "The layer of 11 has no energy. In DFT a copy broke up.", "With 1, 10, 12 in the cell, atoms of the slab move by up to 1.3 Å, which the listed structures don't show. So those energies include a lifting of atoms or a rebuilding of the face, which wasn't searched for itself. They can lie several eV a cell above the lowest, so no further copy's energy is listed between such a row and the next."]}, "run_times": ["a search for a fragment's layers with the learned potential PET-MAD (120 atoms): 4,722 s on 16 vCPUs (Intel Xeon).", "anneals by molecular dynamics, and relaxations with a learned potential, and not DFT, 6 runs (92 to 114 atoms): 88 to 150 s each on one shared H100.", "relaxations with a learned potential, and not DFT, 6 runs (92 to 114 atoms): 1 to 2 s each on one shared H100.", "rev-vdW-DF2 relaxation of a slab in our DFT code, 38 runs (90 to 114 atoms): 51 to 780 s each on 16 vCPUs (AMD EPYC, Intel Xeon).", "rev-vdW-DF2 single point on a slab in our DFT code, with a search for lower electronic states, 6 runs (90 to 114 atoms): 31 to 762 s each on 16 vCPUs (AMD EPYC, Intel Xeon).", "r²SCAN+rVV10 single point on a slab in our DFT code, with a search for lower electronic states, 5 runs (90 to 114 atoms): 119 to 573 s each on 16 vCPUs (AMD EPYC, Intel Xeon).", "optB88-vdW single point on a slab in our DFT code, with a search for lower electronic states, 5 runs (90 to 114 atoms): 33 to 53 s each on 16 vCPUs (AMD EPYC, Intel Xeon).", "RPBE single point on a slab in our DFT code, with a search for lower electronic states, 5 runs (90 to 114 atoms): 33 to 111 s each on 16 vCPUs (AMD EPYC, Intel Xeon).", "rev-vdW-DF2 force constants of an adsorbate by finite differences in our DFT code, 4 runs (92 to 114 atoms): 164 to 447 s each on 16 vCPUs (AMD EPYC, Intel Xeon)."]}